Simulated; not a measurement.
{"formula": "VCo3Ni12", "space_group": "P4/mmm", "property": "magnetic ground state among collinear orders", "method": {"name": "r²SCAN", "program": "dft", "known_error": "On metals of V to Ni other than oxides and halides in our tests, it told rightly whether a magnet has a net moment or is an antiferromagnet in 82 of 96, made strong magnets' net moments 14% too large on average, and gave moments to 13 of 22 that have no magnetic order. Its competing phases and elements may have used any of our builds. Put on one zero, their energies agreed within 0.13 meV per atom in nine of ten, but about one magnetic run in fifty ended in another state."}, "notes": ["The moments are spins alone, and a site's is that within a sphere whose radius is about 0.4 of its atom's shortest bond.", "A label such as Co1 counts that element's sites, in the structure's order.", "r²SCAN puts the magnetic metals Cr, Fe and Co too low in energy beside many of their compounds, so one that has been made can seem unstable, most of all where that element is among its competing phases.", "Plain r²SCAN's moments in the antiferromagnetic metals that we tested were about right where the measured ones are large, but 1 to 2 μB too high where those are about 2 μB or less. Plain r²SCAN also gives moments, small or large, to many metals that have no magnetic order."], "caution": "Some of these results are doubtful; see the notes after them.", "values": {"magnetic_order": "antiferromagnetic", "kind_of_order_is_decided_in_this_method": false, "net_moment_μB_per_formula_unit": 0.0, "site_moments_μB": {"Co1": [2.13, -2.13], "Co2": [2.12, -2.12], "Ni2": [0.77, -0.77], "Ni3": [0.77, -0.77], "Ni4": [0.47, -0.47], "Ni5": [0.8, -0.8]}, "list_of_orders": [{"order": "the ground state's order (spins opposed in none of the Co2–Ni5 pairs at 2.46 Å, none of the Co1–Ni5 pairs at 2.47 Å, none of the Co1–Ni2 pairs at 2.48 Å and 1/6 of the Ni3–Ni3 pairs at 7.00 Å)", "energy_meV_per_magnetic_atom": -2.8}, {"order": "parallel spins", "energy_meV_per_magnetic_atom": 0}, {"order": "parallel spins with another filling of the orbitals", "energy_meV_per_magnetic_atom": 8.1}, {"order": "spins opposed in all of the Co2–Ni5 pairs at 2.46 Å, none of the Co1–Ni5 pairs at 2.47 Å, none of the Co1–Ni2 pairs at 2.48 Å and 1/6 of the Ni3–Ni3 pairs at 7.00 Å (0.5 to 0.8 μB on Ni)", "energy_meV_per_magnetic_atom": 56}]}, "structure": {"cell": {"a": 3.499, "c": 14.013}, "sites": [["V", "1a", 0, 0, 0], ["Co", "1b", 0, 0, 0.5], ["Co", "2g", 0, 0, 0.2525], ["Ni", "1c", 0.5, 0.5, 0], ["Ni", "1d", 0.5, 0.5, 0.5], ["Ni", "2h", 0.5, 0.5, 0.2503], ["Ni", "4i", 0, 0.5, 0.125], ["Ni", "4i", 0, 0.5, 0.3758]], "relaxed_in": "r²SCAN", "starting_structure": "a calculated one from the Alexandria database"}, "ground_state": {"method": "r²SCAN", "program": "dft", "energy_above_hull_meV_per_atom": 34}, "notes_on_the_results": {"notes": ["By their coarse meshes of k-points, the list's energies can be several meV off.", "The magnetic order is undecided, since the lowest states are too close to rank with confidence. One of them has a net moment of 12.5 μB per formula unit, and the values are for another. Spins are parallel out to 7.00 Å, and opposed in all of the Ni3–Ni3 pairs at 7.02 Å and in all of the Co2–Co2 pairs at 7.08 Å. That leaves out the Ni atoms with smaller moments.", "This is the lowest state found from 40 collinear starts. The list's distances and energies, per magnetic atom, are from rougher runs with fewer k-points, on the structure relaxed from parallel spins. With the two compared states relaxed and with the full k-points, this state lies 1.8 meV per magnetic atom below parallel spins. The list leaves out further states, from +6.3 up. The atoms that count as magnetic here are all of the Co and 7/12 of the Ni."]}}